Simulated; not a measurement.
{"formula": "Pd6PtIn2", "space_group": "Fmmm", "property": "orbital make-up of the electronic states", "method": {"name": "r²SCAN, with Löwdin's projections of the states", "program": "our DFT code", "known_error": "In our tests on 61 crystals, our DFT code and VASP agreed within 0.05 eV on a centre and 1 point on a share nine times in ten, but another choice of orbitals often changes a share by 10 to 60% of itself, and typically moves a centre by 0.1 eV, or by 0.3 for an early metal's d and 0.7 for a metal's p."}, "notes": ["Our DFT code projects the states on free atoms' orbitals, made orthogonal by Löwdin's method, and our own script averages over energy, so counts and shares are approximate.", "A shell's centre is the mean energy of the middle 80% of its filled states, over all its element's atoms, and its marks are the means around their 10% and 90% points. Its count includes its share of the bonds, so a formally empty shell has one too.", "Energies are from the Fermi level, and states are counted down to −12 eV, or −17 for In 5s and In 5p. A shell may have gaps between its marks, so its centre is a mean and needn't be a level. Weight in a distant band can pull a mark far out, and the centre too.", "Densities of states are of both spins, and are converged to about 5%, except beside narrow peaks and in dips. Those at the Fermi level are averaged over about 0.1 eV, so beside a steep edge they take in its tail.", "The rest of the states lies in shells that aren't named, such as most elements' outer s, or in no orbital, as between the atoms. Most metals' empty p shells aren't projected on, so their neighbours' counts and shares take in part of that weight.", "These states are calculated without spin–orbit coupling, which would split In 5p and Pt 5d."], "values": {"filled_shells": {"Pd 4d": {"electrons_per_atom": 9.3, "centre_eV": -2.59, "lower_mark_eV": -4.5, "upper_mark_eV": -0.9}, "Pt 5d": {"electrons_per_atom": 9.1, "centre_eV": -2.75, "lower_mark_eV": -4.8, "upper_mark_eV": -0.7}, "In 5s": {"electrons_per_atom": 1.0, "centre_eV": -6.55, "lower_mark_eV": -8.6, "upper_mark_eV": -2.0}, "In 5p": {"electrons_per_atom": 2.0, "centre_eV": -3.97, "lower_mark_eV": -6.8, "upper_mark_eV": -1.2}}, "states_at_the_fermi_level_per_eV_per_atom": 0.44, "mean_states_per_eV_per_atom_in_ranges_from_the_fermi_level": {"−1.5 to 0 eV": 1.41, "−0.3 to 0 eV": 0.53, "0 to 0.3 eV": 0.42, "0 to 1.5 eV": 0.34}, "shares_at_the_fermi_level_percent": {"Pd 4d": 57, "Pt 5d": 14, "In 5p": 10, "In 5s": 5, "the rest": 14}, "states_at_the_fermi_level_per_eV_per_atom_of_its_element": {"Pd 4d": 0.38, "Pt 5d": 0.55, "In 5s": 0.11, "In 5p": 0.2}}, "structure": {"cell": {"a": 4.142, "b": 11.06, "c": 12.556}, "sites": [["Pd", "8h", 0, 0.3279, 0], ["Pd", "16m", 0, 0.1634, 0.1702], ["Pt", "4a", 0, 0, 0], ["In", "8i", 0, 0, 0.3454]], "relaxed_in": "r²SCAN", "starting_structure": "a calculated one from the Alexandria database"}, "ground_state": {"method": "r²SCAN", "program": "our DFT code", "energy_above_hull_meV_per_atom": 65, "magnetic_order": "none"}, "notes_on_the_results": {"notes": ["Within 1.5 eV of the Fermi level the density of states, per eV and atom and averaged over about 0.1 eV, is highest (2.29) at −1.20 eV. Within 1.5 eV of the Fermi level it is lowest (0.27) at +0.90 eV."]}, "run_times": {"this_property": ["Our DFT code, r²SCAN single point with density of states (9 atoms, 10×10×10 k-mesh, 18×18×18 k-mesh for the density of states): 47 s on 16 vCPUs (AMD EPYC)."]}}